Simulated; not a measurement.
{"formula": "SrNbO2N", "space_group": "I4cm", "property": "band gap", "method": {"name": "HSE06, without phonons or spin–orbit coupling, but for the values that name the coupling", "program": "dft", "known_error": "In our tests on 25 oxides of early transition metals to which it gave 2 to 4 eV, HSE06 missed the measured gap, mostly an edge of absorption, by 0.4 eV on average, and was usually too wide."}, "notes": ["HSE06's band edges were sought on its k-mesh, at points where the ground state's bands lie at or near their edges, and where its own levels pointed to a narrower gap. So a place that symmetry doesn't fix is usually taken from those bands, and is only rough.", "Coordinates of k are in the reciprocal axes of the conventional cell."], "caution": "The crystal's structure or ground state is in some doubt; see the notes after the results.", "structure": {"cell": {"a": 5.576, "c": 8.633}, "sites": [["Sr", "4b", 0.5, 0, 0], ["Nb", "4a", 0, 0, 0.2378], ["O", "8c", 0.2001, 0.7001, 0.2696], ["N", "4a", 0, 0, 0.0267]], "relaxed_in": "r²SCAN", "starting_structure": "a calculated one from the Alexandria database"}, "values": {"band_gap_eV": 2.74, "gap_type": "indirect", "valence_top_at": "near k = (0.5, 0, 0)", "conduction_bottom_at": "Γ", "least_direct_gap_eV": 2.87, "least_direct_gap_at": "Γ", "band_gap_with_spin_orbit_eV": 2.72}, "measured": ["Measured on SrNbO2N (alloy, I4/mcm): band gap 1.9 eV (optical absorption edge).", "Measured on SrNbO2N (perovskite, I4/mcm): band gap 1.8 eV (powder, UV-vis diffuse reflectance spectroscopy)."], "ground_state": {"method": "r²SCAN", "program": "dft", "energy_above_hull_meV_per_atom": 17, "band_gap_eV": 1.77, "magnetic_order": "none"}, "notes_on_the_results": {"notes": ["The gap with spin–orbit coupling is HSE06's, less the 0.02 eV that the coupling takes from the gap in r²SCAN on this structure.", "The remaining notes are on the crystal's structure and ground state.", "The crystal lies 17 meV per atom above another structure of this formula, one from OQMD in space group Ima2."]}, "run_times": {"this_property": ["HSE06 single point with band energies (10 atoms, 75 k-points, bands at 3 k-points): 9 s on 16 vCPUs (AMD EPYC).", "r²SCAN+SOC single point with band energies (10 atoms, 75 k-points, with a search for the band edges over many further k-points): 15 s on 16 vCPUs (AMD EPYC).", "Together these used 6.4 vCPU-minutes.", "Of these, the runs added for a study of the band edges with spin–orbit coupling (methods run: r²SCAN+SOC) used 4.0 vCPU-minutes.", "A calculation may also rest on runs that weren't added for it."]}}